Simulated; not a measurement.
{"formula": "RbBa2P5O15", "space_group": "Pc", "property": "relaxed structure and ground state", "method": {"name": "PBEsol", "program": "dft", "in_general": "The crystal is relaxed with density functional theory in a plane-wave PAW code, using PBEsol, a GGA functional, with spin. DFT starts from a learned potential's guess (PET-MAD or PET-OMat) where that lies near the starting structure, and from the starting structure too where the guess goes far. A few collinear magnetic orders are tried wherever a moment survives, and the relaxation keeps the starting symmetry unless such an order lowers it. All this is at 0 K, for perfectly ordered crystals, without zero-point energy, spin–orbit coupling, a Hubbard U or long-range dispersion forces."}, "structure": {"cell": {"a": 8.694, "b": 7.328, "c": 13.889, "beta": 128.56}, "sites": [["Rb", "2a", -0.001, 0.1414, -0.0002], ["Ba", "2a", 0.1801, 0.34, 0.3775], ["Ba", "2a", 0.5919, 0.3676, 0.2906], ["P", "2a", 0.0921, 0.3959, 0.6069], ["P", "2a", 0.3903, 0.157, 0.9846], ["P", "2a", 0.4188, 0.1558, 0.7842], ["P", "2a", 0.7589, 0.3459, 0.6188], ["P", "2a", 0.8075, 0.0499, 0.1873], ["O", "2a", 0.1986, 0.452, 0.1989], ["O", "2a", 0.2368, 0.2264, 0.6444], ["O", "2a", 0.2901, 0.0145, 0.4766], ["O", "2a", 0.3263, 0.2137, 0.852], ["O", "2a", 0.3613, 0.3233, 0.0356], ["O", "2a", 0.4304, 0.0462, 0.2782], ["O", "2a", 0.5728, 0.3553, 0.4883], ["O", "2a", 0.5925, 0.2748, 0.831], ["O", "2a", 0.6201, 0.1202, 0.0542], ["O", "2a", 0.7633, 0.1644, 0.6853], ["O", "2a", 0.813, 0.1268, 0.2896], ["O", "2a", 0.8166, 0.4992, 0.7064], ["O", "2a", 0.9342, 0.2979, 0.6129], ["O", "2a", 0.9813, 0.0849, 0.1923], ["O", "2a", 0.9942, 0.4388, 0.4744]], "relaxed_in": "PBEsol", "starting_structure": "a measured one from the Crystallography Open Database", "before_relaxation": {"space_group": "Pc", "cell": {"a": 8.681, "b": 7.312, "c": 13.837, "beta": 128.5}, "sites": [["Rb", "2a", 0, 0.1419, 0], ["Ba", "2a", 0.1846, 0.3415, 0.3802], ["Ba", "2a", 0.5922, 0.3731, 0.2901], ["P", "2a", 0.092, 0.395, 0.6084], ["P", "2a", 0.3895, 0.158, 0.984], ["P", "2a", 0.4145, 0.1497, 0.7819], ["P", "2a", 0.761, 0.3446, 0.6209], ["P", "2a", 0.8058, 0.0506, 0.1867], ["O", "2a", 0.1997, 0.4541, 0.1991], ["O", "2a", 0.2359, 0.2261, 0.6442], ["O", "2a", 0.291, 0.0118, 0.4781], ["O", "2a", 0.3274, 0.2117, 0.851], ["O", "2a", 0.3575, 0.3255, 0.0327], ["O", "2a", 0.4195, 0.0506, 0.2748], ["O", "2a", 0.5796, 0.3578, 0.4915], ["O", "2a", 0.5911, 0.2612, 0.8286], ["O", "2a", 0.6195, 0.1222, 0.0555], ["O", "2a", 0.7635, 0.1626, 0.6838], ["O", "2a", 0.8168, 0.1234, 0.2912], ["O", "2a", 0.8184, 0.4955, 0.7093], ["O", "2a", 0.9381, 0.2991, 0.6175], ["O", "2a", 0.9764, 0.0848, 0.1891], ["O", "2a", 0.9928, 0.4389, 0.4768]]}}, "values": {"volume_Å3_per_atom": 15.04, "density_g_per_cm3": 3.62, "formation_energy_eV_per_atom": -2.538, "band_gap_eV": 5.28, "least_direct_gap_eV": 5.32, "magnetic_order": "none"}, "measured": ["Measured at 173 K: a = 8.681 Å, b = 7.312 Å, c = 13.837 Å and β = 128.50° (Zhao et al., Journal of the American Chemical Society, 2014; COD 4121993). The relaxed volume is 0.7% larger. In the measured cell, the relaxed fractional coordinates put every atom within 0.11 Å of its measured place."], "notes_on_the_results": {"notes": ["Relaxed RbBa₂P₅O₁₅: space group Pc, 46 atoms in the primitive cell, 15.04 Å³ per atom, 3.62 g/cm³", "Neighbours: Rb has 10 O at 2.80 to 3.49 Å [2 more O at 3.77 to 3.81 Å]. Ba1 and Ba2 have 8 O at 2.62 to 3.04 Å [more O from 3.52 Å]. P1, P2, P3, P4 and P5 have 4 O at 1.49 to 1.65 Å. O1, O5 and O15 have 1 P at 1.50 to 1.51 Å, 2 Ba at 2.71 to 3.01 Å and 1 Rb at 3.09 to 3.16 Å. O2 and O10 have 2 P at 1.61 to 1.65 Å (127 to 137° apart) and 1 Rb at 3.22 to 3.49 Å. O3, O8 and O14 have 1 P at 1.49 to 1.50 Å, 1 Ba at 2.62 to 2.75 Å and 1 Rb at 2.80 to 2.97 Å. O4, O9 and O13 have 2 P at 1.60 to 1.63 Å (131 to 141° apart). O6 has 1 P at 1.49 Å, 1 Ba at 2.69 Å and 1 Rb at 3.38 Å. O7 and O12 have 1 P at 1.49 to 1.50 Å and 2 Ba at 2.74 to 3.00 Å. O11 has 1 P at 1.50 Å, 2 Ba at 2.62 and 3.04 Å and 1 Rb at 3.02 Å. The shortest Ba–P distance is 3.36 Å and Rb–P 3.54 Å.", "Formation energy: −2.538 eV per atom, from bcc Rb (space group Im-3m), bcc Ba (space group Im-3m), black P (space group Cmce; measured enthalpies usually start from red P or else from white P, which lies higher) and O₂ molecules.", "Magnetism: no moments survive from a start with parallel spins.", "Band gap (PBEsol): 5.28 eV, indirect, from the zone-boundary point k = (0.5, 0.5, 0) to Γ. The least direct gap is 5.32 eV, at Γ. Here k is in the reciprocal axes of the conventional cell."]}, "run_times": {"this_calculation": ["The learned potential PET-MAD, first guess at the structure, which DFT may not use (46 atoms): 21 s on 4 vCPUs (AMD EPYC).", "PBEsol single point, 2 runs (46 atoms): 31 s (18 k-points, spin-polarised) and 40 s (75 k-points) on 16 vCPUs.", "PBEsol relaxation (46 atoms, 18 k-points, 11 steps): 52 s on 16 vCPUs (AMD EPYC).", "PBEsol single point with band energies, 2 runs (46 atoms, 18 k-points): 18 s (bands at 21 k-points) and 2.2 min (bands at 60 k-points) on 16 vCPUs.", "Together these used 75 vCPU-minutes."]}}